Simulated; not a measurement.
{"formula": "MgPa4O10", "space_group": "I4/m", "property": "plasma frequency and Fermi velocity", "method": {"name": "r²SCAN", "program": "The DFT code and BoltzTraP2 26.3.1", "known_error": "In our tests on 28 metals, its plasma frequencies missed the measured ones by 13% in the median and were mostly too high, most of all in the magnets Fe and FeSn, at 1.7 and 2.6 times the measured."}, "notes": ["BoltzTraP2 interpolated the bands from 395 irreducible k-points. The sums over the Fermi surface are at 300 K, without spin–orbit coupling. The plasma frequency is Drude's, unscreened. All electrons are taken to have one mean free path λ, which isn't calculated. Correlations that make electrons heavier are left out.", "In reality an actinide's 5f bands are much changed by spin–orbit coupling and by correlation, which are left out, so these figures are only a rough guide wherever those bands reach the Fermi level.", "These are the figures of the magnetic order that is given, and can change much with that order.", "The remaining notes are on the crystal's structure and ground state.", "Few compounds of Pa have been made, so a missing competing phase is likelier than usual.", "A partly filled 5f shell has several states in r²SCAN, and a calculation can end in one that is up to 0.1 eV per atom above the lowest, with another gap and another ranking of the magnetic orders.", "r²SCAN can give a metal moments that are too large, or that the real one lacks, and can choose the wrong order."], "caution": "The crystal's structure or ground state is in some doubt; see the notes after the results.", "structure": {"cell": {"a": 8.488, "c": 5.362}, "sites": [["Mg", "2a", 0, 0, 0], ["Pa", "8h", 0.2046, 0.3982, 0], ["O", "4d", 0, 0.5, 0.25], ["O", "16i", 0.1002, 0.2019, 0.2517]], "relaxed_in": "r²SCAN", "starting_structure": "a calculated one from the Alexandria database"}, "values": {"plasma_frequency_eV": 1.17, "rms_fermi_velocity_1e5_m_per_s": 1.3, "resistivity_times_mean_free_path_1e-16_ohm_m2": 50.0, "lowest_plasma_frequency_eV": 0.99, "highest_plasma_frequency_eV": 1.25, "resistivity_times_mean_free_path_along_best_axis_1e-16_ohm_m2": 43.5, "resistivity_times_mean_free_path_along_worst_axis_1e-16_ohm_m2": 71.4, "spin_polarisation_of_current_percent": 100}, "ground_state": {"method": "r²SCAN", "program": "dft", "energy_above_hull_meV_per_atom": 0, "magnetic_order": "ferromagnetic"}, "notes_on_the_results": {"notes": ["The plasma frequency is 1.25 eV in the ab plane and 0.99 along c, with a root mean square of 1.17.", "The resistivity times λ is 43.5 × 10⁻¹⁶ Ω m² in the ab plane and 71.4 along c, with a harmonic mean of 50.0.", "The mean plasma frequency is 1.17 eV for the majority spin and 0.03 eV for the minority spin, which add in squares. In these sums the two spins have 0.40 and 0.00 states per eV and atom. With one relaxation time, the current's spin polarisation is 100%, in favour of the majority spin.", "The remaining notes are on the crystal's structure and ground state.", "The ground state's moments on protactinium are the spins alone, without the orbital moments that spin–orbit coupling brings. The real moments on protactinium, and their order, may be quite different, or they may vanish.", "The ground state's Fermi level lies about 0.4 eV above a gap of about 3.4 eV, with 2 electrons between them for every 15 atoms. r²SCAN puts the filled 5f levels of protactinium too high and the empty ones too low, which can close a gap, and then makes its magnetic order unreliable. Such salts are usually insulators, so the real crystal may well have a gap.", "Spin–orbit coupling takes the ground state's density of states at the Fermi level from 0.40 to 0.61 per eV per atom. So large a change may come from a sharp peak, and is then unreliable.", "Spin–orbit coupling takes the ground state's largest spin moment from 0.38 to 0.24 μB."]}, "run_times": {"this_property": ["r²SCAN single point with band energies, 5 runs (15 atoms, 640 k-points, spin-polarised): from 13 s (bands at 60 k-points) to 56 s (bands at 395 k-points) on 16 vCPUs, summing to 2.7 min.", "BoltzTraP2, band interpolation and Boltzmann transport, 3 runs (15 atoms): from 4 s (12 bands, 60 irreducible k-points) to 5 s (13 bands, 395 irreducible k-points) on 4 vCPUs, summing to 13 s.", "Together these used 44 vCPU-minutes."]}}